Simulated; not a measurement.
{"formula": "CoFeF4", "space_group": "P2_1/c", "property": "infrared spectrum", "method": {"name": "r²SCAN+U (U = 2.3 eV on Co and 2.5 eV on Fe), from the harmonic vibrations at Γ and the Born charges, with those charges from Berry phases, and with the electronic permittivity in HSE06", "program": "dft", "known_error": "In our tests of r²SCAN on 200 measured infrared and Raman lines of 41 crystals, half of the frequencies were within 1.6% and nine in ten within 7%, soft ones worst, but no intensity was compared with a measurement; none of those tests was on a magnet."}, "notes": ["In our tests HSE06's electronic permittivity was 5% below the measured one in MnO, and 7 to 25% below PBEsol+U's in four oxides.", "By symmetry, the optical modes are 6Ag + 6Bg, seen in Raman spectra alone; and 11Au + 10Bu, seen in infrared spectra alone.", "Only a few kinds of bond are examined in naming a mode's motion, so it may also stretch others.", "The lines are at their harmonic, transverse frequencies. Stability away from Γ wasn't calculated. Intensities are areas, averaged over directions and for a mole of the formula as it's written. A relative one has the largest as 100, and is null where symmetry forbids the line. Brackets give the direction of the field that is absorbed. Only the main shares of the kinetic energy are given.", "The remaining notes are on the crystal's structure and ground state.", "In our tests on five chlorides and bromides, the gap in r²SCAN with a U was up to 1.5 eV too narrow. We have tested no fluoride, whose gap may be several eV too narrow.", "r²SCAN+U can choose the wrong magnetic order, or give one to a crystal that really has none."], "caution": "Some of these results are doubtful; see the notes after them.", "values": {"infrared_active_lines": 21, "strongest_line_cm-1": 415, "its_intensity_km_per_mol": 328, "total_intensity_km_per_mol": 1397, "highest_polar_longitudinal_frequency_cm-1": 539, "lines": [{"frequency_cm-1": 61, "symmetry": "Ag", "relative_intensity": null, "raman_active": true, "kinetic_energy": "F 100%"}, {"frequency_cm-1": 122, "symmetry": "Au (∥ b)", "relative_intensity": 0, "raman_active": false, "kinetic_energy": "F 39%, Co 31%, Fe 30%"}, {"frequency_cm-1": 122, "symmetry": "Bu (⊥ b)", "relative_intensity": 0, "raman_active": false, "kinetic_energy": "F 39%, Fe 33%, Co 28%"}, {"frequency_cm-1": 147, "symmetry": "Au (∥ b)", "relative_intensity": 0, "raman_active": false, "kinetic_energy": "Fe 49%, Co 30%, F 21%"}, {"frequency_cm-1": 154, "symmetry": "Ag", "relative_intensity": null, "raman_active": true, "kinetic_energy": "F 100%"}, {"frequency_cm-1": 156, "symmetry": "Bg", "relative_intensity": null, "raman_active": true, "kinetic_energy": "F 100%"}, {"frequency_cm-1": 158, "symmetry": "Bu (⊥ b)", "relative_intensity": 7, "raman_active": false, "kinetic_energy": "Co 38%, Fe 37%, F 26%"}, {"frequency_cm-1": 160, "symmetry": "Au (∥ b)", "relative_intensity": 6, "raman_active": false, "kinetic_energy": "Fe 44%, Co 32%, F 24%"}, {"frequency_cm-1": 169, "symmetry": "Au (∥ b)", "relative_intensity": 11, "raman_active": false, "kinetic_energy": "F 67%, Co 30%"}, {"frequency_cm-1": 171, "symmetry": "Bu (⊥ b)", "relative_intensity": 1, "raman_active": false, "kinetic_energy": "F 72%, Fe 18%"}, {"frequency_cm-1": 177, "symmetry": "Au (∥ b)", "relative_intensity": 20, "raman_active": false, "kinetic_energy": "F 69%, Fe 19%"}, {"frequency_cm-1": 179, "symmetry": "Bu (⊥ b)", "relative_intensity": 27, "raman_active": false, "kinetic_energy": "F 62%, Co 23%, Fe 15%"}, {"frequency_cm-1": 221, "symmetry": "Bg", "relative_intensity": null, "raman_active": true, "kinetic_energy": "F 100%"}, {"frequency_cm-1": 263, "symmetry": "Bg", "relative_intensity": null, "raman_active": true, "kinetic_energy": "F 100%"}, {"frequency_cm-1": 265, "symmetry": "Ag", "relative_intensity": null, "raman_active": true, "kinetic_energy": "F 100%", "motion": "stretches Fe–F and Co–F"}, {"frequency_cm-1": 269, "symmetry": "Bu (⊥ b)", "relative_intensity": 0, "raman_active": false, "kinetic_energy": "Co 49%, Fe 45%"}, {"frequency_cm-1": 272, "symmetry": "Au (∥ b)", "relative_intensity": 0, "raman_active": false, "kinetic_energy": "Fe 47%, Co 47%"}, {"frequency_cm-1": 298, "symmetry": "Bg", "relative_intensity": null, "raman_active": true, "kinetic_energy": "F 100%", "motion": "stretches Fe–F and Co–F"}, {"frequency_cm-1": 299, "symmetry": "Ag", "relative_intensity": null, "raman_active": true, "kinetic_energy": "F 100%", "motion": "stretches Co–F and Fe–F"}, {"frequency_cm-1": 300, "symmetry": "Au (∥ b)", "relative_intensity": 0, "raman_active": false, "kinetic_energy": "Co 42%, Fe 38%, F 20%"}, {"frequency_cm-1": 301, "symmetry": "Bu (⊥ b)", "relative_intensity": 3, "raman_active": false, "kinetic_energy": "Fe 49%, Co 35%, F 17%"}, {"frequency_cm-1": 321, "symmetry": "Bu (⊥ b)", "relative_intensity": 79, "raman_active": false, "kinetic_energy": "F 70%, Fe 25%", "motion": "stretches Fe–F"}, {"frequency_cm-1": 340, "symmetry": "Au (∥ b)", "relative_intensity": 0, "raman_active": false, "kinetic_energy": "F 69%, Co 17%", "motion": "stretches Fe–F and Co–F"}, {"frequency_cm-1": 354, "symmetry": "Bu (⊥ b)", "relative_intensity": 60, "raman_active": false, "kinetic_energy": "F 63%, Co 35%", "motion": "stretches Co–F"}, {"frequency_cm-1": 367, "symmetry": "Ag", "relative_intensity": null, "raman_active": true, "kinetic_energy": "F 100%", "motion": "stretches Co–F and Fe–F"}, {"frequency_cm-1": 372, "symmetry": "Au (∥ b)", "relative_intensity": 0, "raman_active": false, "kinetic_energy": "F 78%", "motion": "stretches Fe–F and Co–F"}, {"frequency_cm-1": 412, "symmetry": "Au (∥ b)", "relative_intensity": 100, "raman_active": false, "kinetic_energy": "F 81%", "motion": "stretches Co–F"}, {"frequency_cm-1": 415, "symmetry": "Bu (⊥ b)", "relative_intensity": 100, "raman_active": false, "kinetic_energy": "F 80%", "motion": "stretches Co–F"}, {"frequency_cm-1": 424, "symmetry": "Bg", "relative_intensity": null, "raman_active": true, "kinetic_energy": "F 100%", "motion": "stretches Co–F and Fe–F"}, {"frequency_cm-1": 425, "symmetry": "Ag", "relative_intensity": null, "raman_active": true, "kinetic_energy": "F 100%", "motion": "stretches Fe–F and Co–F"}, {"frequency_cm-1": 460, "symmetry": "Bu (⊥ b)", "relative_intensity": 4, "raman_active": false, "kinetic_energy": "F 85%", "motion": "stretches Fe–F and Co–F"}, {"frequency_cm-1": 461, "symmetry": "Au (∥ b)", "relative_intensity": 4, "raman_active": false, "kinetic_energy": "F 85%", "motion": "stretches Fe–F and Co–F"}, {"frequency_cm-1": 511, "symmetry": "Bg", "relative_intensity": null, "raman_active": true, "kinetic_energy": "F 100%", "motion": "stretches Co–F and Fe–F"}]}, "structure": {"cell": {"a": 5.72, "b": 4.688, "c": 5.713, "beta": 110.66}, "sites": [["Co", "2a", 0, 0, 0], ["Fe", "2d", 0.5, 0, 0.5], ["F", "4e", 0.1479, 0.2001, 0.3403], ["F", "4e", 0.3452, 0.6956, 0.643]], "relaxed_in": "r²SCAN+U (U = 2.3 eV on Co and 2.5 eV on Fe)", "starting_structure": "a calculated one from the Alexandria database"}, "ground_state": {"method": "r²SCAN+U", "program": "dft", "energy_above_hull_meV_per_atom": 1, "magnetic_order": "antiferromagnetic"}, "notes_on_the_results": {"notes": ["The second strongest line, at 412 cm⁻¹, is 100% as strong as the strongest, so a small error could make them change places.", "The Born charges, as means over directions and each element's atoms, are 2.23 for Co, 2.30 for Fe and −1.13 for F. A line's dipole needn't follow from the mean Born charges, since their principal values run from −1.57 to −0.67 for F."]}, "run_times": {"this_property": ["r²SCAN+U finite-difference Γ-point phonons with their ground state (12 atoms, 96 k-points, spin-polarised): 12 min on 16 vCPUs (Intel Xeon).", "r²SCAN+U single point with Berry-phase polarisation, 19 runs (12 atoms, 150 k-points, spin-polarised): 23 to 73 s each on 16 vCPUs (Intel Xeon), summing to 15 min.", "HSE06 single point (12 atoms, 36 k-points, spin-polarised): 7.3 min on 16 vCPUs (Intel Xeon).", "HSE06 DFPT permittivity and Born charges with their ground state (12 atoms, 36 k-points, further k-points of its own for the field's response, spin-polarised): 7.7 min on 16 vCPUs (Intel Xeon).", "Together these used 11 vCPU-hours."]}}